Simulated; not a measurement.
{"formula": "SrCaSn2O6", "space_group": "Pmn2_1", "property": "surface energy and band edges", "of": {"face": "(0 1 0)", "termination": "2 O, with Ca at 0.95 Å beneath it as cut"}, "method": {"name": "r²SCAN on a slab, with HSE06 for the band edges that are marked so", "program": "dft", "known_error": "In our tests on ten faces, ionisation energies were on average 0.4 eV off in HSE06 and 0.8 in r²SCAN, and up to 1.1 and 1.7 too low (MgO), and seven faces' affinities 0.3 and 0.4 eV off on average, and up to 0.9 and 1.2; the surface energy is untested."}, "notes": ["The band edges are the crystal's own, and leave out the face's states in the gap.", "The cut breaks 13.4 Ca–O (2.43 to 2.60 Å) and 8.9 Sn–O (2.06 Å) bonds per nm², besides 4.5 Sr–O (3.22 Å) contacts, for the two new faces together.", "The slab is bare and stoichiometric. A learned potential (PET-OMat) chose its cut and starting positions, from which r²SCAN relaxed it, with its middle held. A reconstruction may have been missed.", "The values leave out spin–orbit coupling.", "The remaining notes are on the crystal's structure and ground state.", "The gap in r²SCAN is typically 20 to 30% too narrow, by our tests."], "caution": "Some of these results are doubtful; see the notes after them.", "structure": {"cell": {"a": 7.989, "b": 5.718, "c": 5.622}, "sites": [["Sr", "2a", 0, 0.218, 0], ["Ca", "2a", 0, 0.698, 0.4785], ["Sn", "4b", 0.2493, 0.7526, 0.9925], ["O", "2a", 0, 0.2821, 0.5675], ["O", "2a", 0, 0.7719, 0.8938], ["O", "4b", 0.2009, 0.9524, 0.2926], ["O", "4b", 0.2068, 0.4676, 0.2087]], "relaxed_in": "r²SCAN", "starting_structure": "a calculated one from the Open Quantum Materials Database", "slab": {"atoms": 60, "thickness_A": 17.2, "surface_cell": {"a": 5.62, "b": 7.99, "gamma": 90.0}}}, "values": {"surface_energy_J_per_m2": 1.44, "ionisation_energy_eV": 7.16, "electron_affinity_eV": 4.25, "ionisation_energy_hse06_eV": 7.91, "electron_affinity_hse06_eV": 4.08, "gap_at_face_eV": 2.14, "filled_surface_states_above_valence_top_eV": 0.61, "empty_surface_states_below_conduction_bottom_eV": 0.15, "tensile_surface_stress_averaged_over_directions_N_per_m": 0.3, "outer_atoms_move_out_from_slab_middle_A": {"O": -0.21}}, "ground_state": {"method": "r²SCAN", "program": "dft", "energy_above_hull_meV_per_atom": 10, "magnetic_order": "none"}, "notes_on_the_results": {"notes": ["The surface stress isn't converged with thickness: a thinner slab gives 0.0 N/m.", "Another cut of this face gives 1.43 J/m²."]}, "run_times": {"this_property": ["The learned potential PET-OMat, first guess at the structure, which DFT may not use (20 atoms): 9 s on 4 vCPUs (Intel Xeon).", "The learned potential PET-OMat, screening and relaxations of candidate slabs, 4 runs (at most 128 atoms): from 93 s (1 face) to 9.6 min (12 faces) on 16 vCPUs (AMD EPYC), summing to 16 min.", "r²SCAN single point, 10 runs (cell with vacuum): from 18 s (40 atoms, 9 k-points) to 53 s (100 atoms, 12 k-points) on 16 vCPUs, summing to 5.3 min.", "r²SCAN single point, 8 runs: from 17 s (20 atoms, 72 k-points) to 54 s (40 atoms, 12 k-points, cell with vacuum) on 4 vCPUs (AMD EPYC), summing to 4.1 min.", "r²SCAN relaxation in a fixed cell, 8 runs (cell with vacuum): from 22 s (40 atoms, 9 k-points, 6 steps) to 65 s (100 atoms, 6 k-points, 8 steps) on 16 vCPUs, summing to 4.4 min.", "r²SCAN single point with band energies, 4 runs (cell with vacuum): from 43 s (60 atoms, 12 k-points, bands at 22 k-points) to 2.3 min (100 atoms, 12 k-points, bands at 18 k-points) on 16 vCPUs (AMD EPYC), summing to 6.0 min.", "r²SCAN single point with band energies, 2 runs (20 atoms, bands at 1 k-point): 13 s (32 k-points) and 15 s (36 k-points) on 4 vCPUs (AMD EPYC).", "HSE06 single point with band energies (20 atoms, 32 k-points, bands at 1 k-point): 26 s on 16 vCPUs (AMD EPYC).", "HSE06 single point, 4 runs (cell with vacuum): from 51 s (40 atoms, 6 k-points) to 2.1 min (60 atoms, 6 k-points) on 16 vCPUs (AMD EPYC), summing to 5.0 min.", "Together these used 10 vCPU-hours.", "These runs were for 5 cuts of its faces together."]}}